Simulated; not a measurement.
{"material": "amorphous Hf₃₉La₃₁Zr₃₀ oxynitride with 38% N", "family": "amorphous high-κ oxides", "design": {"base": "Zr", "second": "La", "second_percent": 31, "third": "Hf", "third_percent": 39, "fourth": null, "fourth_percent": 0, "nitrogen": 38}, "nominal_atomic_percent": {"Hf": 15.29, "La": 12.15, "N": 23.1, "O": 37.69, "Zr": 11.76}, "method": "One cell of this glass, which learned potentials quenched from the melt and DFT then relaxed. One cell's values scatter about the glass's. Springs kept the hot anions from pairing. So fast a quench leaves more disorder than a real glass has, and the composition may really crystallise or unmix. VASP then calculated the cells in r²SCAN+rVV10 at one k-point, without spin. A cell counts as relaxed if no force is over 0.15 eV/Å. A learned potential proposes how the ions follow a strain or a field, and directions in which it slides are pinned. That can leave one cell's modulus a fifth too high. The moduli are Voigt's averages, an upper bound. Neighbours are counted within 1.32 times the cation's usual distance to its three nearest anions, and their means are over the cations. The mean bond length averages each kind of bond's median. The formation energy is from the elements' crystals and molecules, whose runs had their own cutoff and k-meshes, with no correction. The electrons' responses are plain r²SCAN's. The spectrum is of independent electrons on a finer mesh, with the empty bands raised by HSE06's shift. Tauc's line is fitted where α is 30,000 to 200,000 per cm, and no gap is given where it ends well below the cells' lowest transitions. The index is at 633 nm, from ε∞ in a finite field, with that spectrum's dispersion.", "check_against_measurements": {"summary": "Against measurements on dense films and bulk glasses of oxides and oxynitrides, this method's mean error, and its root-mean-square error in a change, were: density 1% low and 5% (45 cases); Young's modulus 18% low and 21% (29 cases); index 1% high and 3% (34 cases); dielectric constant κ 3% low and 37% (76 cases); Tauc gap 13% low and 23% (31 cases, and 1 with no value). Over amorphous materials of all sorts, they were 1% high and 2% for 50 bond lengths, and 1% high and 13% for 53 coordination numbers. No formation energy or thermal conductivity was compared.", "properties": {"density": {"bar": "met", "least_change_taken_as_resolved": "12%"}, "Young's modulus": {"bar": "missed, with an error in a change of 21% (23% among films), against a bar of 11% and 64% for predicting no change", "least_change_taken_as_resolved": "26%"}, "refractive index": {"bar": "missed, with an error in a change of 4.1% among films, against a bar of 3.5% and 19% for predicting no change", "least_change_taken_as_resolved": "7%"}, "dielectric constant κ": {"bar": "missed, with an error in a change of 37% (45% among films), against a bar of 15% and 90% for predicting no change", "least_change_taken_as_resolved": "57%"}, "Tauc gap": {"bar": "missed, with an error in a change of 23%, against a bar of 9% and 39% for predicting no change", "least_change_taken_as_resolved": "26%"}, "mean bond length": {"bar": "missed, with an error in a change of 2.7% among films, against a bar of 2% and 22% for predicting no change", "least_change_taken_as_resolved": "4%"}, "mean coordination number": {"bar": "missed, with an error in a change of 13% (15% among films), against a bar of 10% and 69% for predicting no change", "least_change_taken_as_resolved": "17%"}}}, "known_limit": "In the comparison with measurements, five of nine films with much La or Zr had a calculated κ of 1.6 to 1.8 times the measured one, though two of LaLuO₃ had a third too little. So a rise in κ that comes from adding either may not be real.", "atoms_in_the_cell": {"Hf": 16, "La": 12, "N": 24, "O": 38, "Zr": 12}, "density_g_per_cm3": 7.523, "youngs_modulus_gpa": 118.619, "mean_coordination": 6.025, "mean_bond_length_angstrom": 2.268, "formation_energy_ev_per_atom": -2.892, "bulk_modulus_gpa": 106.577, "shear_modulus_gpa": 45.119, "failures": [], "structure_from_the_learned_potential": {"cubic_cell_side_angstrom": 11.297, "positions_angstrom": {"Hf": [[0.272, 1.203, 1.123], [10.549, 5.68, 5.357], [5.131, 3.677, 5.177], [11.112, 6.866, 10.681], [2.749, 4.671, 9.615], [9.075, 10.393, 1.456], [4.27, 10.97, 5.222], [5.973, 5.192, 2.42], [1.774, 1.679, 9.675], [8.722, 3.753, 3.662], [9.532, 3.525, 0.414], [7.489, 6.627, 5.242], [1.777, 4.422, 6.445], [8.783, 7.857, 8.564], [11.07, 3.954, 9.067], [9.839, 0.544, 4.029]], "La": [[3.459, 7.29, 0.366], [0.854, 4.604, 2.473], [9.286, 0.537, 9.365], [5.685, 8.814, 2.557], [1.24, 9.292, 3.051], [1.976, 1.679, 4.272], [7.418, 10.598, 6.564], [5.065, 1.683, 8.314], [7.853, 3.738, 7.77], [9.078, 7.004, 1.966], [6.86, 5.531, 10.556], [5.002, 6.67, 7.637]], "N": [[3.993, 4.879, 2.759], [0.152, 0.167, 2.841], [5.835, 0.343, 10.382], [5.955, 10.536, 4.154], [1.404, 6.286, 5.219], [0.116, 2.621, 10.716], [0.038, 0.895, 5.599], [5.389, 5.99, 5.148], [5.02, 1.41, 1.647], [8.47, 1.867, 0.06], [7.484, 9.3, 0.917], [1.156, 8.209, 0.277], [0.879, 5.634, 9.556], [4.529, 9.581, 0.581], [8.513, 4.862, 5.477], [8.865, 2.137, 4.903], [0.389, 3.684, 4.883], [7.868, 8.163, 6.566], [10.46, 10.954, 0.061], [3.178, 3.964, 5.168], [1.731, 3.176, 8.25], [4.806, 1.601, 4.905], [3.461, 2.687, 10.474], [0.68, 9.134, 5.614]], "O": [[4.446, 5.792, 9.79], [10.856, 4.605, 7.113], [10.58, 8.546, 9.521], [9.438, 7.272, 4.496], [9.902, 2.413, 8.101], [10.143, 5.241, 3.367], [8.233, 0.565, 2.645], [5.585, 3.733, 7.081], [10.148, 8.976, 2.335], [2.578, 4.978, 0.404], [4.886, 8.609, 9.211], [9.869, 10.205, 7.319], [10.357, 2.812, 2.184], [7.789, 9.51, 9.091], [8.911, 6.977, 10.515], [1.832, 0.23, 0.178], [3.29, 0.134, 9.364], [3.324, 7.715, 2.94], [5.684, 3.948, 0.817], [3.467, 8.315, 6.621], [7.338, 1.285, 7.834], [5.737, 6.686, 1.025], [10.55, 7.218, 7.055], [10.707, 5.508, 0.847], [2.868, 10.755, 3.809], [6.443, 3.277, 9.647], [7.354, 6.213, 8.378], [1.658, 9.177, 8.418], [2.782, 5.793, 7.64], [7.119, 6.818, 3.244], [0.474, 0.235, 8.902], [5.155, 10.725, 7.132], [1.946, 2.49, 2.005], [8.113, 4.595, 1.63], [6.621, 3.439, 3.577], [2.656, 11.232, 6.652], [8.95, 10.252, 4.713], [9.227, 4.384, 9.86]], "Zr": [[3.613, 9.797, 8.147], [1.444, 7.643, 6.842], [6.224, 1.118, 3.33], [0.631, 9.813, 10.381], [10.444, 2.618, 6.125], [3.689, 3.346, 1.138], [4.003, 0.168, 0.223], [9.895, 8.791, 5.742], [3.478, 6.164, 4.3], [6.296, 9.656, 10.558], [6.505, 2.102, 0.015], [0.663, 10.801, 6.948]]}}, "structure_relaxed_by_dft": {"cubic_cell_side_angstrom": 11.314, "positions_angstrom": {"Hf": [[0.295, 1.217, 1.136], [10.56, 5.693, 5.377], [5.116, 3.672, 5.176], [11.124, 6.875, 10.697], [2.749, 4.675, 9.639], [9.088, 10.407, 1.472], [4.295, 10.993, 5.23], [5.984, 5.198, 2.42], [1.78, 1.671, 9.693], [8.738, 3.765, 3.686], [9.561, 3.531, 0.425], [7.49, 6.654, 5.263], [1.769, 4.418, 6.469], [8.812, 7.886, 8.562], [11.076, 3.967, 9.074], [9.877, 0.582, 4.01]], "La": [[3.482, 7.274, 0.374], [0.857, 4.609, 2.486], [9.299, 0.541, 9.401], [5.697, 8.837, 2.574], [1.262, 9.303, 3.053], [1.996, 1.669, 4.28], [7.442, 10.649, 6.562], [5.067, 1.692, 8.315], [7.862, 3.722, 7.755], [9.064, 7.005, 1.967], [6.882, 5.537, 10.555], [4.995, 6.663, 7.657]], "N": [[4.002, 4.886, 2.741], [0.197, 0.174, 2.862], [5.838, 0.337, 10.399], [5.997, 10.572, 4.177], [1.394, 6.291, 5.225], [0.108, 2.631, 10.747], [0.07, 0.897, 5.603], [5.378, 5.992, 5.158], [5.032, 1.405, 1.657], [8.463, 1.886, 0.041], [7.499, 9.313, 0.932], [1.167, 8.21, 0.269], [0.874, 5.645, 9.57], [4.541, 9.584, 0.585], [8.509, 4.894, 5.486], [8.888, 2.148, 4.935], [0.355, 3.694, 4.886], [7.901, 8.201, 6.568], [10.481, 10.97, 0.081], [3.15, 3.957, 5.141], [1.703, 3.17, 8.268], [4.802, 1.61, 4.907], [3.472, 2.704, 10.472], [0.675, 9.142, 5.631]], "O": [[4.431, 5.806, 9.811], [10.885, 4.612, 7.124], [10.6, 8.567, 9.538], [9.437, 7.283, 4.503], [9.903, 2.421, 8.121], [10.157, 5.256, 3.377], [8.252, 0.585, 2.647], [5.565, 3.727, 7.084], [10.157, 8.974, 2.328], [2.563, 4.972, 0.397], [4.901, 8.626, 9.223], [9.887, 10.218, 7.319], [10.356, 2.783, 2.196], [7.817, 9.545, 9.105], [8.911, 6.999, 10.521], [1.833, 0.239, 0.178], [3.283, 0.123, 9.386], [3.325, 7.704, 2.938], [5.696, 3.946, 0.827], [3.473, 8.315, 6.654], [7.342, 1.298, 7.837], [5.788, 6.693, 1.021], [10.559, 7.235, 7.073], [10.714, 5.513, 0.849], [2.905, 10.748, 3.809], [6.446, 3.291, 9.65], [7.354, 6.228, 8.356], [1.661, 9.192, 8.429], [2.771, 5.785, 7.644], [7.111, 6.831, 3.263], [0.47, 0.23, 8.921], [5.166, 10.743, 7.136], [1.947, 2.502, 2.014], [8.131, 4.594, 1.639], [6.632, 3.461, 3.605], [2.666, 11.243, 6.656], [9.004, 10.298, 4.701], [9.248, 4.394, 9.891]], "Zr": [[3.626, 9.808, 8.152], [1.441, 7.653, 6.864], [6.251, 1.13, 3.328], [0.632, 9.828, 10.394], [10.477, 2.591, 6.152], [3.698, 3.36, 1.143], [4.007, 0.152, 0.24], [9.906, 8.815, 5.73], [3.467, 6.157, 4.313], [6.31, 9.66, 10.57], [6.51, 2.107, 11.309], [0.662, 10.816, 6.963]]}}, "run_times": ["melt and quench on the learned potential PET-MAD-S 1.6 (with VASP's single points, to correct its pressure), 6 runs (97 to 102 atoms): 8,054 to 9,071 s each on 4 vCPUs (AMD EPYC).", "r²SCAN+rVV10 relaxation in VASP, 6 runs (97 to 102 atoms): 474 to 3,366 s each on 16 vCPUs (AMD EPYC).", "r²SCAN response to a field in VASP, 4 runs (97 to 102 atoms): 3,848 to 6,515 s each on 16 vCPUs (AMD EPYC).", "r²SCAN+rVV10 force constants in VASP, 4 runs (97 to 102 atoms): 832 to 1,447 s each on 16 vCPUs (AMD EPYC, Intel Xeon).", "r²SCAN+rVV10 elastic constants in VASP, 6 runs (97 to 102 atoms): 1,630 to 5,291 s each on 16 vCPUs (AMD EPYC).", "HSE06 levels in VASP, 4 runs (97 to 102 atoms): 519 to 688 s each on 16 vCPUs (AMD EPYC).", "r²SCAN optical spectrum in VASP, 4 runs (97 to 102 atoms): 978 to 2,301 s each on 16 vCPUs (AMD EPYC)."]}